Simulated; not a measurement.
{"formula": "Sr4RhSn", "space_group": "C2/c", "property": "Mössbauer parameters", "of": {"nucleus": "119Sn"}, "method": {"name": "r²SCAN", "program": "dft", "known_error": "In our tests its isomer shifts missed 27 measured ones by 0.12 mm/s on average, and its splittings were typically a quarter off, and too large for tin(II)."}, "notes": ["The parameters are for atoms at rest. Velocities are for the γ ray of 23.87 keV. The splitting has the sign of eQVzz, for the excited level's tabulated quadrupole moment Q of −132 mb (Stone, IAEA, INDC(NDS)-0833, 2021).", "The hyperfine field rests on the calculated magnetic order, leaves out its orbital and dipolar parts, and isn't given as a value. At Sb in Pd₂MnSb it was 15% too large (Phys. Rev. C 13, OSTI 7362589).", "The isomer shift is against CaSnO₃ or SnO₂, from the density at the nucleus by a straight line that is fitted to the measured shifts of 27 sites. How well it ranks similar crystals hasn't been tested.", "Spin–orbit coupling is left out, which can move the gradients at and beside Sn. In our tests it moved some heavy elements' by next to nothing, and Bi's in Bi₂Se₃ by over half.", "The gradients are those of the magnetic state, whose order, uneven filling of the orbitals or slight distortion can give a site a gradient or an asymmetry that the structure's symmetry forbids."], "caution": "The crystal's structure or ground state is in some doubt; see the notes after the results.", "values": {"sites": {"Sn": {"isomer_shift_mm_per_s": 1.96, "quadrupole_splitting_mm_per_s": -1.2, "Vzz_1e21_V_per_m2": 14.4, "asymmetry": 0.16, "Vzz_axis": "at 59° to its shortest bond (to Sr)", "contact_hyperfine_field_T": null}}}, "structure": {"cell": {"a": 9.889, "b": 14.674, "c": 6.856, "beta": 119.39}, "sites": [["Sr", "8f", 0.116, 0.1694, 0.0786], ["Sr", "8f", 0.2139, 0.4385, 0.302], ["Rh", "4e", 0, 0.0013, 0.25], ["Sn", "4e", 0, 0.6353, 0.25]], "relaxed_in": "r²SCAN", "starting_structure": "a calculated one from the Alexandria database"}, "ground_state": {"method": "r²SCAN", "program": "dft", "energy_above_hull_meV_per_atom": 54, "magnetic_order": "ferromagnetic", "kind_of_order_is_decided_in_this_method": false}, "notes_on_the_results": {"notes": ["At Sn, a coarser mesh of k-points changes the quadrupole splitting by 0.12 mm/s.", "At Sn the calculation gives a contact hyperfine field of zero.", "By Löwdin's projections, Sn's valence shell holds 1.35 s and 3.30 p electrons, of which the p orbital along the axis of Vzz holds 1.03 electrons, and the two across it 1.14 each on average. These counts move charge from anions to cations, so they compare only between sites with like neighbours, and to about 0.03 electron. In our tests an imbalance of under 0.2 electron followed the gradient poorly. In a few test crystals an s electron was worth about +3.6 mm/s of shift, and a p electron −0.4.", "The remaining notes are on the crystal's structure and ground state.", "The magnetic order is undecided, since a rougher run with opposed spins, which are slight within the atomic spheres, ended near or below parallel spins and wasn't followed up. DFT often gives a metal weak moments that the real one lacks, so this one's may not be real."]}, "run_times": {"this_property": ["r²SCAN single point with electric field gradients, 2 runs (12 atoms, spin-polarised): 1.8 min (240 k-points) and 3.4 min (490 k-points) on 16 vCPUs (AMD EPYC).", "r²SCAN single point (12 atoms, 224 k-points, spin-polarised): 10 min on 16 vCPUs (AMD EPYC).", "Together these used 4.2 vCPU-hours."]}}